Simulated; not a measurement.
{"formula": "C17H19NO3", "space_group": "P2_1", "property": "band gap", "method": {"name": "HSE06, without phonons or spin–orbit coupling, but for the values that name the coupling", "program": "dft", "known_error": ""}, "notes": ["HSE06's band edges were sought on its k-mesh, at points where the ground state's bands lie at or near their edges, and where its own levels pointed to a narrower gap. So a place that symmetry doesn't fix is usually taken from those bands, and is only rough.", "Coordinates of k are in the reciprocal axes of the conventional cell."], "values": {"band_gap_eV": 3.11, "gap_type": "indirect, but nearly direct", "valence_top_at": "zone-boundary point k = (0.5, 0.5, −0.5)", "conduction_bottom_at": "zone-boundary point k = (0.5, 0, 0)", "least_direct_gap_eV": 3.13, "least_direct_gap_at": "near k = (0.5, 0.42, −0.5)", "band_gap_with_spin_orbit_eV": 3.11}, "structure": {"cell": {"a": 9.866, "b": 6.352, "c": 11.475, "beta": 104.09}, "sites": [["C", "2a", -0.0041, 0, 0.3745], ["C", "2a", -0.0043, 0.8999, 0.72], ["C", "2a", 0.1112, 0.2576, 0.2786], ["C", "2a", 0.1065, 0.0563, 0.3255], ["C", "2a", 0.1107, 0.6424, 0.6213], ["C", "2a", 0.1058, 0.8429, 0.6704], ["C", "2a", 0.1232, 0.8433, 0.0494], ["C", "2a", 0.2097, 0.4879, 0.9459], ["C", "2a", 0.2233, 0.5812, 0.5601], ["C", "2a", 0.242, 0.2908, 0.9027], ["C", "2a", 0.2781, 0.5583, 0.0585], ["C", "2a", 0.3404, 0.1639, 0.9736], ["C", "2a", 0.3529, 0.4799, 0.6413], ["C", "2a", 0.3872, 0.4359, 0.1348], ["C", "2a", 0.4121, 0.2316, 0.0899], ["C", "2a", 0.4459, 0.3882, 0.5633], ["C", "2a", 0.5013, 0.088, 0.1657], ["H", "2a", -0.0066, 0.8445, 0.4132], ["H", "2a", -0.0093, 0.0575, 0.7554], ["H", "2a", 0.0335, 0.74, 0.0465], ["H", "2a", 0.1156, 0.9827, 0.1022], ["H", "2a", 0.1241, 0.8904, 0.9581], ["H", "2a", 0.1291, 0.5831, 0.8889], ["H", "2a", 0.1987, 0.3044, 0.2428], ["H", "2a", 0.1806, 0.4689, 0.4884], ["H", "2a", 0.191, 0.9466, 0.326], ["H", "2a", 0.1872, 0.9563, 0.6665], ["H", "2a", 0.1856, 0.2411, 0.814], ["H", "2a", 0.258, 0.7181, 0.5168], ["H", "2a", 0.3244, 0.3529, 0.6952], ["H", "2a", 0.3635, 0.009, 0.9435], ["H", "2a", 0.3886, 0.2528, 0.5149], ["H", "2a", 0.4241, 0.7194, 0.3147], ["H", "2a", 0.4479, 0.7846, 0.6988], ["H", "2a", 0.4558, 0.5051, 0.4959], ["H", "2a", 0.4872, 0.4294, 0.8661], ["O", "2a", 0.2496, 0.7414, 0.1085], ["O", "2a", 0.4193, 0.8349, 0.3713], ["O", "2a", 0.4544, 0.503, 0.2379], ["N", "2a", 0.4291, 0.6338, 0.7252]], "relaxed_in": "r²SCAN+rVV10", "starting_structure": "a measured one from the Crystallography Open Database"}, "ground_state": {"method": "r²SCAN+rVV10", "program": "dft", "energy_above_hull_meV_per_atom": 182, "band_gap_eV": 2.37, "magnetic_order": "none"}, "notes_on_the_results": {"notes": ["Spin–orbit coupling doesn't change the gap in r²SCAN on this structure, and so is taken not to change HSE06's."]}, "run_times": {"this_property": ["HSE06 single point with band energies (80 atoms, 18 k-points, bands at 8 k-points): 56 s on 32 vCPUs (AMD EPYC).", "r²SCAN single point, 2 runs (80 atoms): 12 s (18 k-points) and 24 s (60 k-points) on 16 vCPUs.", "r²SCAN single point with band energies, 2 runs (80 atoms, 18 k-points): 34 s (bands at 46 k-points) and 68 s (bands at 51 k-points) on 16 vCPUs.", "r²SCAN+SOC single point with band energies (80 atoms, 18 k-points, with a search for the band edges over many further k-points): 2.5 min on 16 vCPUs (AMD EPYC).", "Together these used 1.8 vCPU-hours.", "Of these, the runs added for a study of the band edges with spin–orbit coupling (methods run: r²SCAN, r²SCAN+SOC) used 76 vCPU-minutes.", "A calculation may also rest on runs that weren't added for it."]}}